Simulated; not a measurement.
{"formula": "Ti2NbPd", "space_group": "P4/mmm", "property": "orbital make-up of the electronic states", "method": {"name": "r²SCAN, with Löwdin's projections of the states", "program": "our DFT code", "known_error": "In our tests on 61 crystals, our DFT code and VASP agreed within 0.05 eV on a centre and 1 point on a share nine times in ten, but another choice of orbitals often changes a share by 10 to 60% of itself, and typically moves a centre by 0.1 eV, or by 0.3 for an early metal's d and 0.7 for a metal's p."}, "notes": ["Our DFT code projects the states on free atoms' orbitals, made orthogonal by Löwdin's method, and our own script averages over energy, so counts and shares are approximate.", "A shell's centre is the mean energy of the middle 80% of its filled states, over all its element's atoms, and its marks are the means around their 10% and 90% points. Its count includes its share of the bonds, so a formally empty shell has one too.", "Energies are from the Fermi level, and states are counted down to −12 eV, or −17 for Ti 3d and Nb 4d. A shell may have gaps between its marks, so its centre is a mean and needn't be a level. Weight in a distant band can pull a mark far out, and the centre too.", "Densities of states are of both spins, and are converged to about 5%, except beside narrow peaks and in dips. Those at the Fermi level are averaged over about 0.1 eV, so beside a steep edge they take in its tail.", "The rest of the states lies in shells that aren't named, such as most elements' outer s, or in no orbital, as between the atoms. Most metals' empty p shells aren't projected on, so their neighbours' counts and shares take in part of that weight."], "caution": "The crystal's structure or ground state is in some doubt; see the notes after the results.", "values": {"filled_shells": {"Ti 3d": {"electrons_per_atom": 2.8, "centre_eV": -1.45, "lower_mark_eV": -4.1, "upper_mark_eV": -0.2}, "Nb 4d": {"electrons_per_atom": 4.6, "centre_eV": -1.41, "lower_mark_eV": -3.7, "upper_mark_eV": -0.2}, "Pd 4d": {"electrons_per_atom": 9.1, "centre_eV": -3.98, "lower_mark_eV": -4.6, "upper_mark_eV": -2.6}}, "states_at_the_fermi_level_per_eV_per_atom": 0.97, "mean_states_per_eV_per_atom_in_ranges_from_the_fermi_level": {"−1.5 to 0 eV": 1.18, "−0.3 to 0 eV": 1.58, "0 to 0.3 eV": 0.84, "0 to 1.5 eV": 0.99}, "shares_at_the_fermi_level_percent": {"Ti 3d": 49, "Nb 4d": 31, "Pd 4d": 5, "the rest": 15}, "states_at_the_fermi_level_per_eV_per_atom_of_its_element": {"Ti 3d": 0.94, "Nb 4d": 1.19, "Pd 4d": 0.2}}, "structure": {"cell": {"a": 4.483, "c": 3.221}, "sites": [["Ti", "2e", 0, 0.5, 0.5], ["Nb", "1a", 0, 0, 0], ["Pd", "1c", 0.5, 0.5, 0]], "relaxed_in": "r²SCAN", "starting_structure": "a calculated one from the Alexandria database"}, "ground_state": {"method": "r²SCAN", "program": "our DFT code", "energy_above_hull_meV_per_atom": 59, "magnetic_order": "none"}, "notes_on_the_results": {"notes": ["Within 1.5 eV of the Fermi level the density of states, per eV and atom and averaged over about 0.1 eV, is highest (1.86) at −0.25 eV. It stays above half of that from −0.97 to +0.03 eV. Within 1.5 eV of the Fermi level it is lowest (0.80) at −1.10 eV.", "The remaining notes are on the crystal's structure and ground state.", "Another structure of this formula, one from Alexandria in space group P4/mmm too but with its atoms arranged differently, lies 43 meV per atom below the crystal."]}, "run_times": {"this_property": ["Our DFT code, r²SCAN single point with density of states (4 atoms, 704 k-points, 4,500-point k-mesh for the density of states): 17 s on 4 vCPUs (AMD EPYC)."]}}